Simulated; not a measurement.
{"formula": "MgCoCr4O8", "space_group": "I-4m2", "property": "electric field gradients and quadrupole couplings", "method": {"name": "r²SCAN+U (U = 2.3 eV on Co and 1 eV on Cr)", "program": "dft", "known_error": "In our tests on 74 crystals, none a known magnet or with a U, 83 quadrupole couplings lay typically 10% from the measured ones, but small ones can be far off, and in four salts with nearly degenerate d orbitals Fe's Mössbauer splittings were mostly 1.6 to 3 times too large."}, "notes": ["The gradients are for atoms at rest. Vzz is the tensor's principal value of largest size. A coupling is the size of eQVzz/h, for the isotope's tabulated quadrupole moment Q (Stone, IAEA, INDC(NDS)-0833, 2021). A site's number counts its element's sites in the structure's order.", "The remaining notes are on the crystal's structure and ground state.", "In our tests on oxides, the gap in r²SCAN with a U missed measured ones by 0.5 eV on average, and was about as often too wide as too narrow.", "r²SCAN+U can choose the wrong magnetic order, or give one to a crystal that really has none."], "caution": "The crystal's structure or ground state is in some doubt; see the notes after the results.", "structure": {"cell": {"a": 5.915, "c": 8.311}, "sites": [["Mg", "2a", 0, 0, 0], ["Co", "2c", 0, 0.5, 0.25], ["Cr", "8i", 0.2504, 0, 0.3743], ["O", "8i", 0.2263, 0, 0.6139], ["O", "8i", 0.2734, 0, 0.1347]], "relaxed_in": "r²SCAN+U (U = 2.3 eV on Co and 1 eV on Cr)", "starting_structure": "a calculated one from the Open Quantum Materials Database"}, "values": {"sites": {"Mg": {"Vzz_1e21_V_per_m2": 0.197, "asymmetry": 0.33, "isotope": "25Mg", "quadrupole_coupling_size_MHz": 0.947, "highest_NQR_line_MHz": 0.278}, "Co": {"Vzz_1e21_V_per_m2": 0.45, "asymmetry": 0.19, "isotope": "59Co", "quadrupole_coupling_size_MHz": 4.61, "highest_NQR_line_MHz": 0.983}, "Cr": {"Vzz_1e21_V_per_m2": -1.01, "asymmetry": 0.54, "isotope": "53Cr", "quadrupole_coupling_size_MHz": 3.66, "highest_NQR_line_MHz": 1.92}, "O1": {"Vzz_1e21_V_per_m2": 1.43, "asymmetry": 0.05, "Vzz_axis": "towards a neighbouring Co", "isotope": "17O", "quadrupole_coupling_size_MHz": 0.886, "highest_NQR_line_MHz": 0.266}, "O2": {"Vzz_1e21_V_per_m2": -0.94, "asymmetry": 0.04, "Vzz_axis": "towards a neighbouring Mg", "isotope": "17O", "quadrupole_coupling_size_MHz": 0.583, "highest_NQR_line_MHz": 0.175}}}, "ground_state": {"method": "r²SCAN+U", "program": "dft", "energy_above_hull_meV_per_atom": 1, "magnetic_order": "antiferromagnetic"}, "notes_on_the_results": {"notes": ["By Löwdin's projections, O1's p orbital along the axis of Vzz holds 1.70 electrons, and the two across it 1.71 each on average; O2's p orbital along the axis of Vzz holds 1.76 electrons, and the two across it 1.71 each on average. These counts move charge from anions to cations, so they compare only between sites with like neighbours, and to about 0.03 electron. In our tests an imbalance of under 0.2 electron followed the gradient poorly.", "The gradients are those of the magnetic state, whose order, uneven filling of the orbitals or slight distortion can give a site a gradient or an asymmetry that the structure's symmetry forbids. Where it makes a site's atoms differ, the largest is given. Vzz runs from +1.35 to +1.43 at O1, from −0.94 to −0.88 at O2 and from −1.01 to −0.59 at Cr. An NQR line leaves out the hyperfine field of that order, which would split it.", "The remaining notes are on the crystal's structure and ground state.", "The crystal's structure is within 0.1 Å of space group F-43m.", "In rougher runs, whose k-points may differ, another magnetic order has nearly the lowest one's energy, and a gap in r²SCAN+U that is about 0.3 eV narrower.", "In its magnetic order, a distortion strains the crystal by up to 0.4% and shifts atoms by up to 0.01 Å, which is averaged out in the structure that is given.", "The electrons with a U may settle in several states, and this is the lowest that a search found in this cell."]}, "run_times": {"this_property": ["r²SCAN+U single point with electric field gradients (28 atoms, 256 k-points, spin-polarised): 2.4 min on 16 vCPUs (AMD EPYC).", "r²SCAN+U single point (28 atoms, 256 k-points, spin-polarised): 2.4 min on 16 vCPUs (AMD EPYC).", "Together these used 76 vCPU-minutes."]}}